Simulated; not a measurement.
{"formula": "AgZn2Al", "space_group": "Pmm2", "property": "orbital make-up of the electronic states", "method": {"name": "r²SCAN, with Löwdin's projections of the states", "program": "our DFT code", "known_error": "In our tests on 61 crystals, our DFT code and VASP agreed within 0.05 eV on a centre and 1 point on a share nine times in ten, but another choice of orbitals often changes a share by 10 to 60% of itself, and typically moves a centre by 0.1 eV, or by 0.3 for an early metal's d and 0.7 for a metal's p."}, "notes": ["Our DFT code projects the states on free atoms' orbitals, made orthogonal by Löwdin's method, and our own script averages over energy, so counts and shares are approximate.", "A shell's centre is the mean energy of the middle 80% of its filled states, over all its element's atoms, and its marks are the means around their 10% and 90% points. Its count includes its share of the bonds, so a formally empty shell has one too.", "In our tests against measurement (in arXiv:1505.05245 and arXiv:2007.11150), r²SCAN put the d states of Zn and Cd 1.6 to 3.2 eV too high.", "Energies are from the Fermi level, and states are counted down to −12 eV, or −17 for Zn 3d and Al 3p. A shell may have gaps between its marks, so its centre is a mean and needn't be a level. Weight in a distant band can pull a mark far out, and the centre too.", "Densities of states are of both spins, and are converged to about 5%, except beside narrow peaks and in dips. Those at the Fermi level are averaged over about 0.1 eV, so beside a steep edge they take in its tail."], "caution": "Some of these results are doubtful; see the notes after them.", "values": {"filled_shells": {"Ag 4d": {"electrons_per_atom": 9.8, "centre_eV": -5.83, "lower_mark_eV": -7.2, "upper_mark_eV": -4.6}, "Zn 3d": {"electrons_per_atom": 10.0, "centre_eV": -8.12, "lower_mark_eV": -8.5, "upper_mark_eV": -7.5}, "Al 3p": {"electrons_per_atom": 3.0, "centre_eV": -4.43, "lower_mark_eV": -8.6, "upper_mark_eV": -1.1}}, "states_at_the_fermi_level_per_eV_per_atom": 0.25, "mean_states_per_eV_per_atom_in_ranges_from_the_fermi_level": {"−1.5 to 0 eV": 0.24, "−0.3 to 0 eV": 0.24, "0 to 0.3 eV": 0.24, "0 to 1.5 eV": 0.3}, "shares_at_the_fermi_level_percent": {"Al 3p": 27, "Ag 4d": 5, "Zn 3d": 2, "the rest": 66}, "states_at_the_fermi_level_per_eV_per_atom_of_its_element": {"Ag 4d": 0.052, "Zn 3d": 0.009, "Al 3p": 0.27}}, "structure": {"cell": {"a": 2.849, "b": 4.513, "c": 4.769}, "sites": [["Ag", "1a", 0, 0, 0], ["Zn", "1c", 0.5, 0, 0.499], ["Zn", "1d", 0.5, 0.5, 0.8171], ["Al", "1b", 0, 0.5, 0.3261]], "relaxed_in": "r²SCAN", "starting_structure": "a calculated one from the Alexandria database"}, "ground_state": {"method": "r²SCAN", "program": "our DFT code", "energy_above_hull_meV_per_atom": 43, "magnetic_order": "none"}, "notes_on_the_results": {"notes": ["Within 1.5 eV of the Fermi level the density of states, per eV and atom and averaged over about 0.1 eV, is highest (0.36) at +0.95 eV. Within 1.5 eV of the Fermi level it is lowest (0.23) at −1.10 eV.", "The rest of the states lies in shells that aren't named, such as most elements' outer s, or in no orbital, as between the atoms. At the Fermi level it is so large that the named shells are a poor description. Most metals' empty p shells aren't projected on, so their neighbours' counts and shares take in part of that weight."]}, "run_times": {"this_property": ["Our DFT code, r²SCAN single point with density of states (4 atoms, 768 k-points, 4,830-point k-mesh for the density of states): 67 s on 4 vCPUs (Intel Xeon)."]}}